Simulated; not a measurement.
{"formula": "CuSeO3", "space_group": "P2_1/m", "property": "orbital make-up of the electronic states", "method": {"name": "r²SCAN+U+rVV10 (U = 3 eV on Cu), with Löwdin's projections of the states", "program": "our DFT code", "known_error": "In our tests on eleven compounds of Cr to Ni, VASP's U, which acts on other orbitals than our DFT code's, gave the d states 1 to 9 points more of the valence edge, in one made the lowest empty state another band's, and moved the d states' centre up by up to 0.4 eV and the anion's p down by up to 0.6 in the five where those were compared, while another choice of orbitals often changes a share by 10 to 60% of itself."}, "notes": ["Our DFT code projects the states on free atoms' orbitals, made orthogonal by Löwdin's method, and our own script averages over energy, so counts and shares are approximate.", "A shell's centre is the mean energy of the middle 80% of its filled states, over all its element's atoms, and its marks are the means around their 10% and 90% points. Its count includes its share of the bonds, so a formally empty shell has one too.", "What a shell has below the lowest energy that is counted, as in the 2s bands of N, O and F, is left out, so its count can be short.", "Energies are from the valence-band top, and states are counted down to −12 eV. A shell may have gaps between its marks, so its centre is a mean and needn't be a level. Weight in a distant band can pull a mark far out, and the centre too.", "The U lowers the filled states of the shell that it acts on and raises the empty ones, so these figures depend on its size.", "The shares of the highest filled and the lowest empty state are means over any states that are degenerate with them. Those within 0.3 eV can differ, since a flatter band nearby can outweigh that state.", "The rest of the states lies in shells that aren't named, such as most elements' outer s, or in no orbital, as between the atoms. Most metals' empty p shells aren't projected on, so their neighbours' counts and shares take in part of that weight.", "These states are calculated without spin–orbit coupling, which would split Se 4p.", "The remaining notes are on the crystal's structure and ground state.", "In our tests on ten oxides and oxychlorides of divalent Cu, the gap in r²SCAN with a U missed measured ones by 0.4 eV on average, and was from 1.0 too narrow to 0.4 too wide.", "r²SCAN+U+rVV10 can choose the wrong magnetic order, or give one to a crystal that really has none."], "caution": "The crystal's structure or ground state is in some doubt; see the notes after the results.", "values": {"filled_shells": {"Cu 3d": {"electrons_per_atom": 9.2, "centre_eV": -3.56, "lower_mark_eV": -5.8, "upper_mark_eV": -1.8}, "Se 4p": {"electrons_per_atom": 2.1, "centre_eV": -5.01, "lower_mark_eV": -7.0, "upper_mark_eV": -1.6}, "O 2p": {"electrons_per_atom": 4.9, "centre_eV": -3.21, "lower_mark_eV": -6.8, "upper_mark_eV": -1.0}}, "shares_within_0.3_eV_of_the_valence_band_top_percent": {"O 2p": 72, "Cu 3d": 18, "Se 4p": 4, "the rest": 6}, "shares_within_0.3_eV_of_the_conduction_band_bottom_percent": {"Cu 3d": 61, "O 2p": 27, "Se 4p": 5, "the rest": 8}, "shares_of_the_highest_filled_state_percent": {"O 2p": 70, "Cu 3d": 19, "Se 4p": 5, "the rest": 6}, "shares_of_the_lowest_empty_state_percent": {"Cu 3d": 63, "O 2p": 23, "Se 4p": 4, "the rest": 11}}, "structure": {"cell": {"a": 3.591, "b": 6.045, "c": 6.432, "beta": 101.04}, "sites": [["Cu", "2a", 0, 0, 0], ["Se", "2e", 0.4099, 0.25, 0.6779], ["O", "2e", 0.3184, 0.25, 0.9431], ["O", "4f", 0.2964, 0.5275, 0.2827]], "relaxed_in": "r²SCAN+U+rVV10 (U = 3 eV on Cu)", "starting_structure": "a calculated one from the Alexandria database"}, "ground_state": {"method": "r²SCAN+U+rVV10", "program": "our DFT code", "energy_above_hull_meV_per_atom": 40, "magnetic_order": "antiferromagnetic"}, "notes_on_the_results": {"notes": ["The remaining notes are on the crystal's structure and ground state.", "The crystal lies 40 meV per atom above another structure of this formula, one from the Materials Project in space group Pbca.", "The electrons with a U may settle in several states, and this is the lowest that a search found in this cell."]}, "run_times": {"this_property": ["Our DFT code, r²SCAN+U+rVV10 single point with density of states (20 atoms, 84 k-points, 720-point k-mesh for the density of states, spin-polarised): 51 s on 16 vCPUs (AMD EPYC)."]}}